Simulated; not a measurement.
{"formula": "C19H19FeN", "space_group": "P2_1", "property": "Mössbauer parameters", "of": {"nucleus": "57Fe"}, "method": {"name": "r²SCAN+rVV10", "program": "dft", "known_error": "In our tests its isomer shifts missed 37 measured ones by 0.07 mm/s on average, and its splittings were typically a quarter off, but far more in FeSi, FeP and FeSe and where d orbitals are nearly degenerate."}, "notes": ["The parameters are for atoms at rest. Velocities are for the γ ray of 14.41 keV. The splitting has the sign of eQVzz, for the excited level's tabulated quadrupole moment Q of +160 mb (Stone, IAEA, INDC(NDS)-0833, 2021).", "The isomer shift is against α-iron, at room temperature, from the density at the nucleus by a straight line that is fitted to the measured shifts of 37 sites.", "The remaining notes are on the crystal's structure and ground state.", "In a crystal of molecules, the gap in r²SCAN+rVV10 was typically 35 to 45% narrower than by G₀W₀ in our tests."], "values": {"sites": {"Fe": {"isomer_shift_mm_per_s": 0.4, "quadrupole_splitting_mm_per_s": 1.85, "Vzz_1e21_V_per_m2": 11.1, "asymmetry": 0.1, "Vzz_axis": "at 38° to its shortest bond (to C)"}}}, "structure": {"cell": {"a": 5.751, "b": 7.304, "c": 17.127, "beta": 92.87}, "sites": [["N", "2a", 0.0747, 0.0025, 0.2038], ["H", "2a", -0.0086, 0.4395, 0.543], ["H", "2a", 0.0054, 0.8094, 0.8842], ["H", "2a", 0.0915, 0.2778, 0.853], ["H", "2a", 0.129, 0.254, 0.9839], ["H", "2a", 0.1498, 0.2645, 0.3396], ["H", "2a", 0.1081, 1.0116, 0.5849], ["H", "2a", 0.1726, 0.6618, 0.2541], ["H", "2a", 0.2483, 0.5718, 0.1627], ["H", "2a", 0.2463, 0.6792, 0.4619], ["H", "2a", 0.2836, 0.4788, 0.8027], ["H", "2a", 0.2715, 0.2985, 0.6588], ["H", "2a", 0.3046, 0.9513, 0.3493], ["H", "2a", 0.3215, 0.1861, 0.4723], ["H", "2a", 0.38, 0.97, 0.8668], ["H", "2a", 0.4174, 0.7502, 0.2072], ["H", "2a", 0.387, 0.5808, 0.0162], ["H", "2a", 0.4726, 0.0298, 0.1153], ["H", "2a", 0.4378, 0.2446, 0.2377], ["H", "2a", 0.4561, 0.5022, 0.352], ["Fe", "2a", 0.3052, 0.6703, 0.6255], ["C", "2a", 0.0311, 0.7973, 0.6733], ["C", "2a", 0.034, 0.8252, 0.0091], ["C", "2a", 0.0836, 0.8379, 0.1555], ["C", "2a", 0.1104, 0.8565, 0.9345], ["C", "2a", 0.129, 0.5541, 0.7802], ["C", "2a", 0.1655, 0.8832, 0.0751], ["C", "2a", 0.1675, 0.9269, 0.6335], ["C", "2a", 0.1739, 0.4699, 0.5538], ["C", "2a", 0.18, 0.7107, 0.7319], ["C", "2a", 0.2408, 0.6967, 0.1975], ["C", "2a", 0.308, 0.5964, 0.5109], ["C", "2a", 0.3204, 0.9461, 0.925], ["C", "2a", 0.3228, 0.3943, 0.6147], ["C", "2a", 0.3729, 0.9774, 0.0648], ["C", "2a", 0.3997, 0.9219, 0.6671], ["C", "2a", 0.4095, 0.7878, 0.7275], ["C", "2a", 0.4512, 0.0077, 0.9904], ["C", "2a", 0.4518, 0.9742, 0.3901], ["C", "2a", 0.4611, 0.0991, 0.4544]], "relaxed_in": "r²SCAN+rVV10", "starting_structure": "a measured one from the Crystallography Open Database"}, "ground_state": {"method": "r²SCAN+rVV10", "program": "dft", "energy_above_hull_meV_per_atom": 175, "magnetic_order": "none"}, "notes_on_the_results": {"notes": ["By Löwdin's projections, Fe's d orbitals hold 6.87 electrons, and dxy + dx²−y² − (dxz + dyz)/2 − dz² is +0.61, with z along the axis of Vzz. These counts move charge from anions to cations, so they compare only between sites with like neighbours, and to about 0.03 electron. A positive imbalance makes Vzz more positive, but uneven p orbitals, which aren't counted, often outweigh it.", "The remaining notes are on the crystal's structure and ground state.", "Its volume ends 7% smaller than in the measured structure from which it began. The calculation leaves out thermal and zero-point expansion."]}, "run_times": {"this_property": ["r²SCAN+rVV10 single point with electric field gradients (80 atoms, 60 k-points): 55 s on 16 vCPUs (Intel Xeon).", "r²SCAN+rVV10 single point (80 atoms, 60 k-points): 2.1 min on 16 vCPUs (Intel Xeon).", "Together these used 49 vCPU-minutes."]}}